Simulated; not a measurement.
{"formula": "TiNi14Zn", "space_group": "P4/mmm", "property": "Bader charges", "method": {"name": "r²SCAN, with Bader's analysis of the density", "program": "our DFT code", "known_error": "In our tests on over 100 crystals, our DFT code's and VASP's mean charges of an element differed by 0.01 e in the median, and by about 0.3 e at most, in perchlorates, where our DFT code's match a calculation with all the electrons."}, "notes": ["Sites are numbered by element in the order of the structure's list, and are given only where an element's atoms differ by 0.05 e or more.", "A Bader charge is not an oxidation state: in a salt it's usually smaller, and in an alloy it also counts how the atoms share the space.", "Our own script averages the atoms' charges, and gives any maximum of the density on a bond between two like atoms of a non-metal or metalloid to those atoms.", "Electrons between the atoms, as in an electride, count as an atom's unless the density has a maximum there.", "The remaining notes are on the crystal's structure and ground state.", "r²SCAN can give a metal moments that are too large, or that the real one lacks, and can choose the wrong order."], "structure": {"cell": {"a": 4.97, "c": 7.052}, "sites": [["Ti", "1a", 0, 0, 0], ["Ni", "1b", 0, 0, 0.5], ["Ni", "1d", 0.5, 0.5, 0.5], ["Ni", "2e", 0, 0.5, 0.5], ["Ni", "2f", 0, 0.5, 0], ["Ni", "8r", 0.2503, 0.2503, 0.2566], ["Zn", "1c", 0.5, 0.5, 0]], "relaxed_in": "r²SCAN", "starting_structure": "a calculated one from the Alexandria database"}, "values": {"mean_charges_e": {"Ti": 1.42, "Ni": -0.13, "Zn": 0.35}, "charges_of_unlike_sites_e": {"Ni1": 0.07, "Ni2": -0.02, "Ni3": -0.02, "Ni4": -0.29, "Ni5": -0.15}, "mean_basin_volumes_Å3": {"Ti": 8.8, "Ni": 11.1, "Zn": 10.4}}, "ground_state": {"method": "r²SCAN", "program": "our DFT code", "energy_above_hull_meV_per_atom": 38, "magnetic_order": "ferromagnetic"}, "run_times": {"this_property": ["Our DFT code, r²SCAN single point with Bader charges (16 atoms, 1,176 k-points, spin-polarised): 70 s on 16 vCPUs (AMD EPYC)."]}}